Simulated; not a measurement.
{"series": "on several surfaces: AlMe₂(OiPr) monomer binds at X–H and loses Me as CH₄", "what_changes": "the surface", "about": "These values are gathered from the members' own records, and the series may have further members that aren't given here. A pair of members is compared in the methods that have both. The methods disagree on it if two put it in opposite orders, each by more than any stated margin, and it's otherwise too close to tell if one is within that margin. Signs are counted likewise. A percentage is null where the mean size is within the margin. Agreement between methods doesn't show that they're right.", "quantities": [{"quantity": "the barrier from the lowest earlier minimum on the surface to the saddle, in eV", "methods_and_checks": [{"for": ["Si(100)-(2×1), with one NH₂ and one H on each dimer, and every NH₂ on the same side of the row", "Si(100)-(2×1), with one OH and one H on each dimer, and every OH on the same side of the row"], "about": "Plane-wave PAW DFT on slabs in VASP 6.6.1, with no zero-point terms. A learned potential proposed the structures, r²SCAN+rVV10 converged them, and any other method is a single point on those. This sort of step missed our check against measurements. Against 4 measured apparent activation energies, of silanes with silica's OH and of water with Al–CH₃, with zero-point terms added, r²SCAN+rVV10 was off by 0.27 eV on average (31% of their mean size), and too low in 2. On the same structures the error was 0.26 eV (30%) in HSE06-D3(BJ), 0.28 eV (33%) in rev-vdW-DF2, 0.48 eV (56%) in RPBE. Of 5 differences over 0.3 eV between those cases, r²SCAN+rVV10 had the right sign in 3, and was off by 0.45 eV (55%) on average. One reference was measured in supercritical CO₂, and one is our slope through two measured rates. No barrier of a metal precursor, or on a nitride, was checked. As a rough test of energies, one molecule's ligand exchanges in r²SCAN+rVV10 released this share of a whole cycle's measured heat, which includes the film's condensation: 72% for Al₂O₃. These checks, and any counts of repeated searches, are from calculations in our DFT code, another code. On our DFT code's structures for 81 cases, VASP's barriers and energies differed from that code's by a mean 0.016 eV in r²SCAN+rVV10 (1.4% of their mean size), by 0.009 eV or less in HSE06-D3(BJ) and RPBE (under 1%), and by 0.031 eV in rev-vdW-DF2 (3%). In the 38 quickest of 64 cases that were repeated whole, r²SCAN+rVV10's values differed by a median 0.013 eV (1%). But three of those searches ended with another path or site, and had values up to fourfold, or 1.5 eV, apart. RPBE has no dispersion term, so can put a state that dispersion binds, as it does a large adsorbed molecule, far too high. The methods' agreement is therefore also counted without it. A value “on a cluster” is a hybrid's on the slab, corrected to the named method on a cluster that is cut from it, and so isn't independent of that hybrid's."}, {"for": ["Si(111), with one H on each top Si atom"], "about": "Plane-wave PAW DFT on slabs in VASP 6.6.1, with no zero-point terms. A learned potential proposed the structures, r²SCAN+rVV10 converged them, and any other method is a single point on those. This sort of step hasn't been checked against measurements. Where 17 of our saddles' energies from the gas were set against experiments, mostly for small molecules on silicon and metals, r²SCAN+rVV10 was off by 0.38 eV on average (70% of their mean size), and too low in 16. On the same structures the error was 0.30 eV (55%) in rev-vdW-DF2, 0.28 eV (51%) in RPBE. These checks, and any counts of repeated searches, are from calculations in our DFT code, another code. On our DFT code's structures for 81 cases, VASP's barriers and energies differed from that code's by a mean 0.016 eV in r²SCAN+rVV10 (1.4% of their mean size), by 0.009 eV or less in HSE06-D3(BJ) and RPBE (under 1%), and by 0.031 eV in rev-vdW-DF2 (3%). In the 38 quickest of 64 cases that were repeated whole, r²SCAN+rVV10's values differed by a median 0.013 eV (1%). But three of those searches ended with another path or site, and had values up to fourfold, or 1.5 eV, apart. RPBE has no dispersion term, so can put a state that dispersion binds, as it does a large adsorbed molecule, far too high. The methods' agreement is therefore also counted without it. A value “on a cluster” is a hybrid's on the slab, corrected to the named method on a cluster that is cut from it, and so isn't independent of that hybrid's."}, {"for": ["amorphous InGaZnO₄ with 6.9 OH per nm²", "hydroxylated bixbyite In₂O₃(111), with 3.4 bridging OH per nm²", "hydroxylated monoclinic HfO₂(-111), with 2.3 terminal OH and 2.3 bridging OH per nm²", "hydroxylated monoclinic HfO₂(001), with 7.6 bridging OH per nm²", "hydroxylated monoclinic ZrO₂(-111), with 4.5 bridging OH per nm²"], "about": "Plane-wave PAW DFT on slabs in VASP 6.6.1, with no zero-point terms. A learned potential proposed the structures, r²SCAN+rVV10 converged them, and any other method is a single point on those. This sort of step missed our check against measurements. Against 4 measured apparent activation energies, of silanes with silica's OH and of water with Al–CH₃, with zero-point terms added, r²SCAN+rVV10 was off by 0.27 eV on average (31% of their mean size), and too low in 2. On the same structures the error was 0.26 eV (30%) in HSE06-D3(BJ), 0.28 eV (33%) in rev-vdW-DF2, 0.48 eV (56%) in RPBE. Of 5 differences over 0.3 eV between those cases, r²SCAN+rVV10 had the right sign in 3, and was off by 0.45 eV (55%) on average. One reference was measured in supercritical CO₂, and one is our slope through two measured rates. No barrier of a metal precursor, or on a nitride, was checked. As a rough test of energies, one molecule's ligand exchanges in r²SCAN+rVV10 released this share of a whole cycle's measured heat, which includes the film's condensation: 72% for Al₂O₃. These checks, and any counts of repeated searches, are from calculations in our DFT code, another code. On our DFT code's structures for 81 cases, VASP's barriers and energies differed from that code's by a mean 0.016 eV in r²SCAN+rVV10 (1.4% of their mean size), by 0.009 eV or less in HSE06-D3(BJ) and RPBE (under 1%), and by 0.031 eV in rev-vdW-DF2 (3%). In the 38 quickest of 64 cases that were repeated whole, r²SCAN+rVV10's values differed by a median 0.013 eV (1%). But three of those searches ended with another path or site, and had values up to fourfold, or 1.5 eV, apart. RPBE has no dispersion term, so can put a state that dispersion binds, as it does a large adsorbed molecule, far too high. The methods' agreement is therefore also counted without it."}], "members": [{"member": "Si(100)-(2×1), with one NH₂ and one H on each dimer, and every NH₂ on the same side of the row", "r²SCAN+rVV10": 1.11, "CCSD(T) on a cluster": 1.34, "HSE06-D3(BJ)": 1.17, "rev-vdW-DF2": 1.09, "RPBE": 1.03, "ωB97M-V on a cluster": 1.31}, {"member": "Si(100)-(2×1), with one OH and one H on each dimer, and every OH on the same side of the row", "r²SCAN+rVV10": 0.74, "HSE06-D3(BJ)": 0.78, "rev-vdW-DF2": 0.74, "RPBE": 0.57, "ωB97M-V on a cluster": 0.91}, {"member": "Si(111), with one H on each top Si atom", "r²SCAN+rVV10": 1.09, "CCSD(T) on a cluster": 1.45, "HSE06-D3(BJ)": 1.17, "rev-vdW-DF2": 1.1, "RPBE": 1.23, "ωB97M-V on a cluster": 1.49}, {"member": "amorphous InGaZnO₄ with 6.9 OH per nm²", "note": "It lies at whichever site of one amorphous patch its own search chose, so a difference from another member can be that of their sites.", "r²SCAN+rVV10": 0.83, "HSE06-D3(BJ)": 0.91, "rev-vdW-DF2": 0.74, "RPBE": 0.73}, {"member": "hydroxylated bixbyite In₂O₃(111), with 3.4 bridging OH per nm²", "note": "Its own record lists a doubt. ", "r²SCAN+rVV10": 1.41, "HSE06-D3(BJ)": 1.34, "rev-vdW-DF2": 1.16, "RPBE": 0.84}, {"member": "hydroxylated monoclinic HfO₂(-111), with 2.3 terminal OH and 2.3 bridging OH per nm²", "r²SCAN+rVV10": 0.66, "HSE06-D3(BJ)": 0.68, "rev-vdW-DF2": 0.6, "RPBE": 0.55}, {"member": "hydroxylated monoclinic HfO₂(001), with 7.6 bridging OH per nm²", "r²SCAN+rVV10": 0.76, "HSE06-D3(BJ)": 0.82, "rev-vdW-DF2": 0.66, "RPBE": 0.6}, {"member": "hydroxylated monoclinic ZrO₂(-111), with 4.5 bridging OH per nm²", "r²SCAN+rVV10": 0.65, "HSE06-D3(BJ)": 0.69, "rev-vdW-DF2": 0.61, "RPBE": 0.57}], "agreement": {"margin": 0.03, "all methods but CCSD(T) on a cluster and RPBE and ωB97M-V on a cluster": {"on_each_member's_sign": {"agree": 8, "disagree": 0}, "on_each_pair's_order": {"agree": 24, "disagree": 1, "too_close_to_tell": 3}}, "all methods": {"on_each_member's_sign": {"agree": 8, "disagree": 0}, "on_each_pair's_order": {"agree": 19, "disagree": 3, "too_close_to_tell": 6}}, "HSE06-D3(BJ) against r²SCAN+rVV10": {"on_each_member's_sign": {"agree": 8, "disagree": 0}, "on_each_pair's_order": {"agree": 25, "disagree": 0, "too_close_to_tell": 3}, "mean_difference": 0.0387, "mean_absolute_difference_as_percent_of_the_mean_size": 6.2, "mean_absolute_difference_in_changes_between_members_as_percent_of_their_mean_size": 16.5}, "rev-vdW-DF2 against r²SCAN+rVV10": {"on_each_member's_sign": {"agree": 8, "disagree": 0}, "on_each_pair's_order": {"agree": 24, "disagree": 0, "too_close_to_tell": 4}, "mean_difference": -0.0688, "mean_absolute_difference_as_percent_of_the_mean_size": 7.9, "mean_absolute_difference_in_changes_between_members_as_percent_of_their_mean_size": 29.3}, "RPBE against r²SCAN+rVV10": {"on_each_member's_sign": {"agree": 8, "disagree": 0}, "on_each_pair's_order": {"agree": 20, "disagree": 2, "too_close_to_tell": 6}, "mean_difference": -0.141, "mean_absolute_difference_as_percent_of_the_mean_size": 19.4, "mean_absolute_difference_in_changes_between_members_as_percent_of_their_mean_size": 65.2}, "ωB97M-V on a cluster against r²SCAN+rVV10": {"on_each_member's_sign": {"agree": 3, "disagree": 0}, "on_each_pair's_order": {"agree": 2, "disagree": 0, "too_close_to_tell": 1}, "mean_difference": 0.257, "mean_absolute_difference_as_percent_of_the_mean_size": 26.2, "mean_absolute_difference_in_changes_between_members_as_percent_of_their_mean_size": 62.2}, "CCSD(T) on a cluster against r²SCAN+rVV10": {"on_each_member's_sign": {"agree": 2, "disagree": 0}, "on_each_pair's_order": {"agree": 0, "disagree": 0, "too_close_to_tell": 1}, "mean_difference": 0.295, "mean_absolute_difference_as_percent_of_the_mean_size": 26.8, "mean_absolute_difference_in_changes_between_members_as_percent_of_their_mean_size": null}}}, {"quantity": "the largest rise on the whole way from the reactants to the products, any desorption included, in eV", "methods_and_checks": [{"for": ["Si(100)-(2×1), with one NH₂ and one H on each dimer, and every NH₂ on the same side of the row", "Si(100)-(2×1), with one OH and one H on each dimer, and every OH on the same side of the row"], "about": "Plane-wave PAW DFT on slabs in VASP 6.6.1, with no zero-point terms. A learned potential proposed the structures, r²SCAN+rVV10 converged them, and any other method is a single point on those. This sort of step missed our check against measurements. Against 4 measured apparent activation energies, of silanes with silica's OH and of water with Al–CH₃, with zero-point terms added, r²SCAN+rVV10 was off by 0.27 eV on average (31% of their mean size), and too low in 2. On the same structures the error was 0.26 eV (30%) in HSE06-D3(BJ), 0.28 eV (33%) in rev-vdW-DF2, 0.48 eV (56%) in RPBE. Of 5 differences over 0.3 eV between those cases, r²SCAN+rVV10 had the right sign in 3, and was off by 0.45 eV (55%) on average. One reference was measured in supercritical CO₂, and one is our slope through two measured rates. No barrier of a metal precursor, or on a nitride, was checked. As a rough test of energies, one molecule's ligand exchanges in r²SCAN+rVV10 released this share of a whole cycle's measured heat, which includes the film's condensation: 72% for Al₂O₃. These checks, and any counts of repeated searches, are from calculations in our DFT code, another code. On our DFT code's structures for 81 cases, VASP's barriers and energies differed from that code's by a mean 0.016 eV in r²SCAN+rVV10 (1.4% of their mean size), by 0.009 eV or less in HSE06-D3(BJ) and RPBE (under 1%), and by 0.031 eV in rev-vdW-DF2 (3%). In the 38 quickest of 64 cases that were repeated whole, r²SCAN+rVV10's values differed by a median 0.013 eV (1%). But three of those searches ended with another path or site, and had values up to fourfold, or 1.5 eV, apart. RPBE has no dispersion term, so can put a state that dispersion binds, as it does a large adsorbed molecule, far too high. The methods' agreement is therefore also counted without it. A value “on a cluster” is a hybrid's on the slab, corrected to the named method on a cluster that is cut from it, and so isn't independent of that hybrid's."}, {"for": ["Si(111), with one H on each top Si atom"], "about": "Plane-wave PAW DFT on slabs in VASP 6.6.1, with no zero-point terms. A learned potential proposed the structures, r²SCAN+rVV10 converged them, and any other method is a single point on those. This sort of step hasn't been checked against measurements. Where 17 of our saddles' energies from the gas were set against experiments, mostly for small molecules on silicon and metals, r²SCAN+rVV10 was off by 0.38 eV on average (70% of their mean size), and too low in 16. On the same structures the error was 0.30 eV (55%) in rev-vdW-DF2, 0.28 eV (51%) in RPBE. These checks, and any counts of repeated searches, are from calculations in our DFT code, another code. On our DFT code's structures for 81 cases, VASP's barriers and energies differed from that code's by a mean 0.016 eV in r²SCAN+rVV10 (1.4% of their mean size), by 0.009 eV or less in HSE06-D3(BJ) and RPBE (under 1%), and by 0.031 eV in rev-vdW-DF2 (3%). In the 38 quickest of 64 cases that were repeated whole, r²SCAN+rVV10's values differed by a median 0.013 eV (1%). But three of those searches ended with another path or site, and had values up to fourfold, or 1.5 eV, apart. RPBE has no dispersion term, so can put a state that dispersion binds, as it does a large adsorbed molecule, far too high. The methods' agreement is therefore also counted without it. A value “on a cluster” is a hybrid's on the slab, corrected to the named method on a cluster that is cut from it, and so isn't independent of that hybrid's."}, {"for": ["amorphous InGaZnO₄ with 6.9 OH per nm²", "hydroxylated bixbyite In₂O₃(111), with 3.4 bridging OH per nm²", "hydroxylated monoclinic HfO₂(-111), with 2.3 terminal OH and 2.3 bridging OH per nm²", "hydroxylated monoclinic HfO₂(001), with 7.6 bridging OH per nm²", "hydroxylated monoclinic ZrO₂(-111), with 4.5 bridging OH per nm²"], "about": "Plane-wave PAW DFT on slabs in VASP 6.6.1, with no zero-point terms. A learned potential proposed the structures, r²SCAN+rVV10 converged them, and any other method is a single point on those. This sort of step missed our check against measurements. Against 4 measured apparent activation energies, of silanes with silica's OH and of water with Al–CH₃, with zero-point terms added, r²SCAN+rVV10 was off by 0.27 eV on average (31% of their mean size), and too low in 2. On the same structures the error was 0.26 eV (30%) in HSE06-D3(BJ), 0.28 eV (33%) in rev-vdW-DF2, 0.48 eV (56%) in RPBE. Of 5 differences over 0.3 eV between those cases, r²SCAN+rVV10 had the right sign in 3, and was off by 0.45 eV (55%) on average. One reference was measured in supercritical CO₂, and one is our slope through two measured rates. No barrier of a metal precursor, or on a nitride, was checked. As a rough test of energies, one molecule's ligand exchanges in r²SCAN+rVV10 released this share of a whole cycle's measured heat, which includes the film's condensation: 72% for Al₂O₃. These checks, and any counts of repeated searches, are from calculations in our DFT code, another code. On our DFT code's structures for 81 cases, VASP's barriers and energies differed from that code's by a mean 0.016 eV in r²SCAN+rVV10 (1.4% of their mean size), by 0.009 eV or less in HSE06-D3(BJ) and RPBE (under 1%), and by 0.031 eV in rev-vdW-DF2 (3%). In the 38 quickest of 64 cases that were repeated whole, r²SCAN+rVV10's values differed by a median 0.013 eV (1%). But three of those searches ended with another path or site, and had values up to fourfold, or 1.5 eV, apart. RPBE has no dispersion term, so can put a state that dispersion binds, as it does a large adsorbed molecule, far too high. The methods' agreement is therefore also counted without it."}], "members": [{"member": "Si(100)-(2×1), with one NH₂ and one H on each dimer, and every NH₂ on the same side of the row", "r²SCAN+rVV10": 1.11, "CCSD(T) on a cluster": 1.34, "HSE06-D3(BJ)": 1.17, "rev-vdW-DF2": 1.09, "RPBE": 1.03, "ωB97M-V on a cluster": 1.31}, {"member": "Si(100)-(2×1), with one OH and one H on each dimer, and every OH on the same side of the row", "r²SCAN+rVV10": 0.74, "HSE06-D3(BJ)": 0.78, "rev-vdW-DF2": 0.74, "RPBE": 0.57, "ωB97M-V on a cluster": 0.91}, {"member": "Si(111), with one H on each top Si atom", "r²SCAN+rVV10": 1.09, "CCSD(T) on a cluster": 1.45, "HSE06-D3(BJ)": 1.17, "rev-vdW-DF2": 1.1, "RPBE": 1.62, "ωB97M-V on a cluster": 1.49}, {"member": "amorphous InGaZnO₄ with 6.9 OH per nm²", "note": "It lies at whichever site of one amorphous patch its own search chose, so a difference from another member can be that of their sites.", "r²SCAN+rVV10": 0.83, "HSE06-D3(BJ)": 0.91, "rev-vdW-DF2": 0.74, "RPBE": 0.73}, {"member": "hydroxylated bixbyite In₂O₃(111), with 3.4 bridging OH per nm²", "note": "Its own record lists a doubt. ", "r²SCAN+rVV10": 1.41, "HSE06-D3(BJ)": 1.34, "rev-vdW-DF2": 1.16, "RPBE": 0.84}, {"member": "hydroxylated monoclinic HfO₂(-111), with 2.3 terminal OH and 2.3 bridging OH per nm²", "r²SCAN+rVV10": 0.66, "HSE06-D3(BJ)": 0.68, "rev-vdW-DF2": 0.6, "RPBE": 0.55}, {"member": "hydroxylated monoclinic HfO₂(001), with 7.6 bridging OH per nm²", "r²SCAN+rVV10": 0.76, "HSE06-D3(BJ)": 0.82, "rev-vdW-DF2": 0.66, "RPBE": 0.6}, {"member": "hydroxylated monoclinic ZrO₂(-111), with 4.5 bridging OH per nm²", "r²SCAN+rVV10": 0.65, "HSE06-D3(BJ)": 0.69, "rev-vdW-DF2": 0.61, "RPBE": 0.57}], "agreement": {"margin": 0.03, "all methods but CCSD(T) on a cluster and RPBE and ωB97M-V on a cluster": {"on_each_member's_sign": {"agree": 8, "disagree": 0}, "on_each_pair's_order": {"agree": 24, "disagree": 1, "too_close_to_tell": 3}}, "all methods": {"on_each_member's_sign": {"agree": 8, "disagree": 0}, "on_each_pair's_order": {"agree": 19, "disagree": 3, "too_close_to_tell": 6}}, "HSE06-D3(BJ) against r²SCAN+rVV10": {"on_each_member's_sign": {"agree": 8, "disagree": 0}, "on_each_pair's_order": {"agree": 25, "disagree": 0, "too_close_to_tell": 3}, "mean_difference": 0.0387, "mean_absolute_difference_as_percent_of_the_mean_size": 6.2, "mean_absolute_difference_in_changes_between_members_as_percent_of_their_mean_size": 16.5}, "rev-vdW-DF2 against r²SCAN+rVV10": {"on_each_member's_sign": {"agree": 8, "disagree": 0}, "on_each_pair's_order": {"agree": 24, "disagree": 0, "too_close_to_tell": 4}, "mean_difference": -0.0688, "mean_absolute_difference_as_percent_of_the_mean_size": 7.9, "mean_absolute_difference_in_changes_between_members_as_percent_of_their_mean_size": 29.3}, "RPBE against r²SCAN+rVV10": {"on_each_member's_sign": {"agree": 8, "disagree": 0}, "on_each_pair's_order": {"agree": 20, "disagree": 2, "too_close_to_tell": 6}, "mean_difference": -0.0925, "mean_absolute_difference_as_percent_of_the_mean_size": 24.8, "mean_absolute_difference_in_changes_between_members_as_percent_of_their_mean_size": 96.7}, "ωB97M-V on a cluster against r²SCAN+rVV10": {"on_each_member's_sign": {"agree": 3, "disagree": 0}, "on_each_pair's_order": {"agree": 2, "disagree": 0, "too_close_to_tell": 1}, "mean_difference": 0.257, "mean_absolute_difference_as_percent_of_the_mean_size": 26.2, "mean_absolute_difference_in_changes_between_members_as_percent_of_their_mean_size": 62.2}, "CCSD(T) on a cluster against r²SCAN+rVV10": {"on_each_member's_sign": {"agree": 2, "disagree": 0}, "on_each_pair's_order": {"agree": 0, "disagree": 0, "too_close_to_tell": 1}, "mean_difference": 0.295, "mean_absolute_difference_as_percent_of_the_mean_size": 26.8, "mean_absolute_difference_in_changes_between_members_as_percent_of_their_mean_size": null}}}, {"quantity": "the saddle's energy from the gas, in eV", "methods_and_checks": [{"for": ["Si(100)-(2×1), with one NH₂ and one H on each dimer, and every NH₂ on the same side of the row", "Si(100)-(2×1), with one OH and one H on each dimer, and every OH on the same side of the row"], "about": "Plane-wave PAW DFT on slabs in VASP 6.6.1, with no zero-point terms. A learned potential proposed the structures, r²SCAN+rVV10 converged them, and any other method is a single point on those. This sort of step missed our check against measurements. Against 4 measured apparent activation energies, of silanes with silica's OH and of water with Al–CH₃, with zero-point terms added, r²SCAN+rVV10 was off by 0.27 eV on average (31% of their mean size), and too low in 2. On the same structures the error was 0.26 eV (30%) in HSE06-D3(BJ), 0.28 eV (33%) in rev-vdW-DF2, 0.48 eV (56%) in RPBE. Of 5 differences over 0.3 eV between those cases, r²SCAN+rVV10 had the right sign in 3, and was off by 0.45 eV (55%) on average. One reference was measured in supercritical CO₂, and one is our slope through two measured rates. No barrier of a metal precursor, or on a nitride, was checked. As a rough test of energies, one molecule's ligand exchanges in r²SCAN+rVV10 released this share of a whole cycle's measured heat, which includes the film's condensation: 72% for Al₂O₃. These checks, and any counts of repeated searches, are from calculations in our DFT code, another code. On our DFT code's structures for 81 cases, VASP's barriers and energies differed from that code's by a mean 0.016 eV in r²SCAN+rVV10 (1.4% of their mean size), by 0.009 eV or less in HSE06-D3(BJ) and RPBE (under 1%), and by 0.031 eV in rev-vdW-DF2 (3%). In the 38 quickest of 64 cases that were repeated whole, r²SCAN+rVV10's values differed by a median 0.013 eV (1%). But three of those searches ended with another path or site, and had values up to fourfold, or 1.5 eV, apart. RPBE has no dispersion term, so can put a state that dispersion binds, as it does a large adsorbed molecule, far too high. The methods' agreement is therefore also counted without it. A value “on a cluster” is a hybrid's on the slab, corrected to the named method on a cluster that is cut from it, and so isn't independent of that hybrid's."}, {"for": ["Si(111), with one H on each top Si atom"], "about": "Plane-wave PAW DFT on slabs in VASP 6.6.1, with no zero-point terms. A learned potential proposed the structures, r²SCAN+rVV10 converged them, and any other method is a single point on those. This sort of step hasn't been checked against measurements. Where 17 of our saddles' energies from the gas were set against experiments, mostly for small molecules on silicon and metals, r²SCAN+rVV10 was off by 0.38 eV on average (70% of their mean size), and too low in 16. On the same structures the error was 0.30 eV (55%) in rev-vdW-DF2, 0.28 eV (51%) in RPBE. These checks, and any counts of repeated searches, are from calculations in our DFT code, another code. On our DFT code's structures for 81 cases, VASP's barriers and energies differed from that code's by a mean 0.016 eV in r²SCAN+rVV10 (1.4% of their mean size), by 0.009 eV or less in HSE06-D3(BJ) and RPBE (under 1%), and by 0.031 eV in rev-vdW-DF2 (3%). In the 38 quickest of 64 cases that were repeated whole, r²SCAN+rVV10's values differed by a median 0.013 eV (1%). But three of those searches ended with another path or site, and had values up to fourfold, or 1.5 eV, apart. RPBE has no dispersion term, so can put a state that dispersion binds, as it does a large adsorbed molecule, far too high. The methods' agreement is therefore also counted without it. A value “on a cluster” is a hybrid's on the slab, corrected to the named method on a cluster that is cut from it, and so isn't independent of that hybrid's."}, {"for": ["amorphous InGaZnO₄ with 6.9 OH per nm²", "hydroxylated bixbyite In₂O₃(111), with 3.4 bridging OH per nm²", "hydroxylated monoclinic HfO₂(-111), with 2.3 terminal OH and 2.3 bridging OH per nm²", "hydroxylated monoclinic HfO₂(001), with 7.6 bridging OH per nm²", "hydroxylated monoclinic ZrO₂(-111), with 4.5 bridging OH per nm²"], "about": "Plane-wave PAW DFT on slabs in VASP 6.6.1, with no zero-point terms. A learned potential proposed the structures, r²SCAN+rVV10 converged them, and any other method is a single point on those. This sort of step missed our check against measurements. Against 4 measured apparent activation energies, of silanes with silica's OH and of water with Al–CH₃, with zero-point terms added, r²SCAN+rVV10 was off by 0.27 eV on average (31% of their mean size), and too low in 2. On the same structures the error was 0.26 eV (30%) in HSE06-D3(BJ), 0.28 eV (33%) in rev-vdW-DF2, 0.48 eV (56%) in RPBE. Of 5 differences over 0.3 eV between those cases, r²SCAN+rVV10 had the right sign in 3, and was off by 0.45 eV (55%) on average. One reference was measured in supercritical CO₂, and one is our slope through two measured rates. No barrier of a metal precursor, or on a nitride, was checked. As a rough test of energies, one molecule's ligand exchanges in r²SCAN+rVV10 released this share of a whole cycle's measured heat, which includes the film's condensation: 72% for Al₂O₃. These checks, and any counts of repeated searches, are from calculations in our DFT code, another code. On our DFT code's structures for 81 cases, VASP's barriers and energies differed from that code's by a mean 0.016 eV in r²SCAN+rVV10 (1.4% of their mean size), by 0.009 eV or less in HSE06-D3(BJ) and RPBE (under 1%), and by 0.031 eV in rev-vdW-DF2 (3%). In the 38 quickest of 64 cases that were repeated whole, r²SCAN+rVV10's values differed by a median 0.013 eV (1%). But three of those searches ended with another path or site, and had values up to fourfold, or 1.5 eV, apart. RPBE has no dispersion term, so can put a state that dispersion binds, as it does a large adsorbed molecule, far too high. The methods' agreement is therefore also counted without it."}], "members": [{"member": "Si(100)-(2×1), with one NH₂ and one H on each dimer, and every NH₂ on the same side of the row", "r²SCAN+rVV10": -0.5, "CCSD(T) on a cluster": -0.32, "HSE06-D3(BJ)": -0.47, "rev-vdW-DF2": -0.4, "RPBE": 0.69, "ωB97M-V on a cluster": -0.31}, {"member": "Si(100)-(2×1), with one OH and one H on each dimer, and every OH on the same side of the row", "r²SCAN+rVV10": -1.01, "HSE06-D3(BJ)": -0.96, "rev-vdW-DF2": -0.89, "RPBE": 0.33, "ωB97M-V on a cluster": -0.83}, {"member": "Si(111), with one H on each top Si atom", "r²SCAN+rVV10": 0.6, "CCSD(T) on a cluster": 0.88, "HSE06-D3(BJ)": 0.54, "rev-vdW-DF2": 0.58, "RPBE": 1.62, "ωB97M-V on a cluster": 0.91}, {"member": "amorphous InGaZnO₄ with 6.9 OH per nm²", "note": "It lies at whichever site of one amorphous patch its own search chose, so a difference from another member can be that of their sites.", "r²SCAN+rVV10": -2.2, "HSE06-D3(BJ)": -1.99, "rev-vdW-DF2": -1.92, "RPBE": -0.51}, {"member": "hydroxylated bixbyite In₂O₃(111), with 3.4 bridging OH per nm²", "note": "Its own record lists a doubt. ", "r²SCAN+rVV10": -1.69, "HSE06-D3(BJ)": -1.77, "rev-vdW-DF2": -1.43, "RPBE": -0.01}, {"member": "hydroxylated monoclinic HfO₂(-111), with 2.3 terminal OH and 2.3 bridging OH per nm²", "r²SCAN+rVV10": -2.72, "HSE06-D3(BJ)": -2.71, "rev-vdW-DF2": -2.22, "RPBE": -0.36}, {"member": "hydroxylated monoclinic HfO₂(001), with 7.6 bridging OH per nm²", "r²SCAN+rVV10": -2.14, "HSE06-D3(BJ)": -2.12, "rev-vdW-DF2": -1.82, "RPBE": -0.13}, {"member": "hydroxylated monoclinic ZrO₂(-111), with 4.5 bridging OH per nm²", "r²SCAN+rVV10": -2.56, "HSE06-D3(BJ)": -2.71, "rev-vdW-DF2": -2.14, "RPBE": -0.4}], "agreement": {"margin": 0.03, "all methods but CCSD(T) on a cluster and RPBE and ωB97M-V on a cluster": {"on_each_member's_sign": {"agree": 8, "disagree": 0}, "on_each_pair's_order": {"agree": 26, "disagree": 1, "too_close_to_tell": 1}}, "all methods": {"on_each_member's_sign": {"agree": 5, "disagree": 2, "too_close_to_tell": 1}, "on_each_pair's_order": {"agree": 24, "disagree": 4}}, "HSE06-D3(BJ) against r²SCAN+rVV10": {"on_each_member's_sign": {"agree": 8, "disagree": 0}, "on_each_pair's_order": {"agree": 26, "disagree": 1, "too_close_to_tell": 1}, "mean_difference": 0.00375, "mean_absolute_difference_as_percent_of_the_mean_size": 4.5, "mean_absolute_difference_in_changes_between_members_as_percent_of_their_mean_size": 9.2}, "rev-vdW-DF2 against r²SCAN+rVV10": {"on_each_member's_sign": {"agree": 8, "disagree": 0}, "on_each_pair's_order": {"agree": 28, "disagree": 0}, "mean_difference": 0.248, "mean_absolute_difference_as_percent_of_the_mean_size": 15.1, "mean_absolute_difference_in_changes_between_members_as_percent_of_their_mean_size": 15.6}, "RPBE against r²SCAN+rVV10": {"on_each_member's_sign": {"agree": 5, "disagree": 2, "too_close_to_tell": 1}, "on_each_pair's_order": {"agree": 25, "disagree": 3}, "mean_difference": 1.68, "mean_absolute_difference_as_percent_of_the_mean_size": 100.2, "mean_absolute_difference_in_changes_between_members_as_percent_of_their_mean_size": 43.3}, "ωB97M-V on a cluster against r²SCAN+rVV10": {"on_each_member's_sign": {"agree": 3, "disagree": 0}, "on_each_pair's_order": {"agree": 3, "disagree": 0}, "mean_difference": 0.227, "mean_absolute_difference_as_percent_of_the_mean_size": 32.2, "mean_absolute_difference_in_changes_between_members_as_percent_of_their_mean_size": 8.1}, "CCSD(T) on a cluster against r²SCAN+rVV10": {"on_each_member's_sign": {"agree": 2, "disagree": 0}, "on_each_pair's_order": {"agree": 1, "disagree": 0}, "mean_difference": 0.23, "mean_absolute_difference_as_percent_of_the_mean_size": 41.8, "mean_absolute_difference_in_changes_between_members_as_percent_of_their_mean_size": 9.1}}}, {"quantity": "the adsorption energy, in eV", "methods_and_checks": [{"for": ["Si(100)-(2×1), with one NH₂ and one H on each dimer, and every NH₂ on the same side of the row", "Si(100)-(2×1), with one OH and one H on each dimer, and every OH on the same side of the row"], "about": "Plane-wave PAW DFT on slabs in VASP 6.6.1, with no zero-point terms. A learned potential proposed the structures, r²SCAN+rVV10 converged them, and any other method is a single point on those. This sort of step missed our check against measurements. Against 4 measured apparent activation energies, of silanes with silica's OH and of water with Al–CH₃, with zero-point terms added, r²SCAN+rVV10 was off by 0.27 eV on average (31% of their mean size), and too low in 2. On the same structures the error was 0.26 eV (30%) in HSE06-D3(BJ), 0.28 eV (33%) in rev-vdW-DF2, 0.48 eV (56%) in RPBE. Of 5 differences over 0.3 eV between those cases, r²SCAN+rVV10 had the right sign in 3, and was off by 0.45 eV (55%) on average. One reference was measured in supercritical CO₂, and one is our slope through two measured rates. No barrier of a metal precursor, or on a nitride, was checked. As a rough test of energies, one molecule's ligand exchanges in r²SCAN+rVV10 released this share of a whole cycle's measured heat, which includes the film's condensation: 72% for Al₂O₃. These checks, and any counts of repeated searches, are from calculations in our DFT code, another code. On our DFT code's structures for 81 cases, VASP's barriers and energies differed from that code's by a mean 0.016 eV in r²SCAN+rVV10 (1.4% of their mean size), by 0.009 eV or less in HSE06-D3(BJ) and RPBE (under 1%), and by 0.031 eV in rev-vdW-DF2 (3%). In the 38 quickest of 64 cases that were repeated whole, r²SCAN+rVV10's values differed by a median 0.013 eV (1%). But three of those searches ended with another path or site, and had values up to fourfold, or 1.5 eV, apart. RPBE has no dispersion term, so can put a state that dispersion binds, as it does a large adsorbed molecule, far too high. The methods' agreement is therefore also counted without it. A value “on a cluster” is a hybrid's on the slab, corrected to the named method on a cluster that is cut from it, and so isn't independent of that hybrid's."}, {"for": ["Si(111), with one H on each top Si atom"], "about": "Plane-wave PAW DFT on slabs in VASP 6.6.1, with no zero-point terms. A learned potential proposed the structures, r²SCAN+rVV10 converged them, and any other method is a single point on those. This sort of step hasn't been checked against measurements. Where 17 of our saddles' energies from the gas were set against experiments, mostly for small molecules on silicon and metals, r²SCAN+rVV10 was off by 0.38 eV on average (70% of their mean size), and too low in 16. On the same structures the error was 0.30 eV (55%) in rev-vdW-DF2, 0.28 eV (51%) in RPBE. These checks, and any counts of repeated searches, are from calculations in our DFT code, another code. On our DFT code's structures for 81 cases, VASP's barriers and energies differed from that code's by a mean 0.016 eV in r²SCAN+rVV10 (1.4% of their mean size), by 0.009 eV or less in HSE06-D3(BJ) and RPBE (under 1%), and by 0.031 eV in rev-vdW-DF2 (3%). In the 38 quickest of 64 cases that were repeated whole, r²SCAN+rVV10's values differed by a median 0.013 eV (1%). But three of those searches ended with another path or site, and had values up to fourfold, or 1.5 eV, apart. RPBE has no dispersion term, so can put a state that dispersion binds, as it does a large adsorbed molecule, far too high. The methods' agreement is therefore also counted without it. A value “on a cluster” is a hybrid's on the slab, corrected to the named method on a cluster that is cut from it, and so isn't independent of that hybrid's."}, {"for": ["amorphous InGaZnO₄ with 6.9 OH per nm²", "hydroxylated bixbyite In₂O₃(111), with 3.4 bridging OH per nm²", "hydroxylated monoclinic HfO₂(-111), with 2.3 terminal OH and 2.3 bridging OH per nm²", "hydroxylated monoclinic HfO₂(001), with 7.6 bridging OH per nm²", "hydroxylated monoclinic ZrO₂(-111), with 4.5 bridging OH per nm²"], "about": "Plane-wave PAW DFT on slabs in VASP 6.6.1, with no zero-point terms. A learned potential proposed the structures, r²SCAN+rVV10 converged them, and any other method is a single point on those. This sort of step missed our check against measurements. Against 4 measured apparent activation energies, of silanes with silica's OH and of water with Al–CH₃, with zero-point terms added, r²SCAN+rVV10 was off by 0.27 eV on average (31% of their mean size), and too low in 2. On the same structures the error was 0.26 eV (30%) in HSE06-D3(BJ), 0.28 eV (33%) in rev-vdW-DF2, 0.48 eV (56%) in RPBE. Of 5 differences over 0.3 eV between those cases, r²SCAN+rVV10 had the right sign in 3, and was off by 0.45 eV (55%) on average. One reference was measured in supercritical CO₂, and one is our slope through two measured rates. No barrier of a metal precursor, or on a nitride, was checked. As a rough test of energies, one molecule's ligand exchanges in r²SCAN+rVV10 released this share of a whole cycle's measured heat, which includes the film's condensation: 72% for Al₂O₃. These checks, and any counts of repeated searches, are from calculations in our DFT code, another code. On our DFT code's structures for 81 cases, VASP's barriers and energies differed from that code's by a mean 0.016 eV in r²SCAN+rVV10 (1.4% of their mean size), by 0.009 eV or less in HSE06-D3(BJ) and RPBE (under 1%), and by 0.031 eV in rev-vdW-DF2 (3%). In the 38 quickest of 64 cases that were repeated whole, r²SCAN+rVV10's values differed by a median 0.013 eV (1%). But three of those searches ended with another path or site, and had values up to fourfold, or 1.5 eV, apart. RPBE has no dispersion term, so can put a state that dispersion binds, as it does a large adsorbed molecule, far too high. The methods' agreement is therefore also counted without it."}], "members": [{"member": "Si(100)-(2×1), with one NH₂ and one H on each dimer, and every NH₂ on the same side of the row", "r²SCAN+rVV10": -1.61, "CCSD(T) on a cluster": -1.66, "HSE06-D3(BJ)": -1.65, "rev-vdW-DF2": -1.49, "RPBE": -0.34, "ωB97M-V on a cluster": -1.63}, {"member": "Si(100)-(2×1), with one OH and one H on each dimer, and every OH on the same side of the row", "r²SCAN+rVV10": -1.76, "HSE06-D3(BJ)": -1.74, "rev-vdW-DF2": -1.63, "RPBE": -0.24, "ωB97M-V on a cluster": -1.74}, {"member": "Si(111), with one H on each top Si atom", "r²SCAN+rVV10": -0.49, "CCSD(T) on a cluster": -0.57, "HSE06-D3(BJ)": -0.64, "rev-vdW-DF2": -0.52, "RPBE": 0.39, "ωB97M-V on a cluster": -0.58}, {"member": "amorphous InGaZnO₄ with 6.9 OH per nm²", "note": "In its adsorbed state a bond of the surface's own has already changed. It lies at whichever site of one amorphous patch its own search chose, so a difference from another member can be that of their sites.", "r²SCAN+rVV10": -3.03, "HSE06-D3(BJ)": -2.91, "rev-vdW-DF2": -2.66, "RPBE": -1.24}, {"member": "hydroxylated bixbyite In₂O₃(111), with 3.4 bridging OH per nm²", "note": "Its own record lists a doubt.", "r²SCAN+rVV10": -3.09, "HSE06-D3(BJ)": -3.11, "rev-vdW-DF2": -2.6, "RPBE": -0.85}, {"member": "hydroxylated monoclinic HfO₂(-111), with 2.3 terminal OH and 2.3 bridging OH per nm²", "r²SCAN+rVV10": -3.38, "HSE06-D3(BJ)": -3.39, "rev-vdW-DF2": -2.83, "RPBE": -0.91}, {"member": "hydroxylated monoclinic HfO₂(001), with 7.6 bridging OH per nm²", "r²SCAN+rVV10": -2.9, "HSE06-D3(BJ)": -2.94, "rev-vdW-DF2": -2.48, "RPBE": -0.73}, {"member": "hydroxylated monoclinic ZrO₂(-111), with 4.5 bridging OH per nm²", "note": "In its adsorbed state a bond of the surface's own has already changed.", "r²SCAN+rVV10": -3.21, "HSE06-D3(BJ)": -3.4, "rev-vdW-DF2": -2.75, "RPBE": -0.97}], "agreement": {"margin": 0.03, "all methods but CCSD(T) on a cluster and RPBE and ωB97M-V on a cluster": {"on_each_member's_sign": {"agree": 8, "disagree": 0}, "on_each_pair's_order": {"agree": 25, "disagree": 1, "too_close_to_tell": 2}}, "all methods": {"on_each_member's_sign": {"agree": 7, "disagree": 1}, "on_each_pair's_order": {"agree": 22, "disagree": 5, "too_close_to_tell": 1}}, "HSE06-D3(BJ) against r²SCAN+rVV10": {"on_each_member's_sign": {"agree": 8, "disagree": 0}, "on_each_pair's_order": {"agree": 26, "disagree": 0, "too_close_to_tell": 2}, "mean_difference": -0.0388, "mean_absolute_difference_as_percent_of_the_mean_size": 3.0, "mean_absolute_difference_in_changes_between_members_as_percent_of_their_mean_size": 9.7}, "rev-vdW-DF2 against r²SCAN+rVV10": {"on_each_member's_sign": {"agree": 8, "disagree": 0}, "on_each_pair's_order": {"agree": 27, "disagree": 1}, "mean_difference": 0.314, "mean_absolute_difference_as_percent_of_the_mean_size": 13.2, "mean_absolute_difference_in_changes_between_members_as_percent_of_their_mean_size": 21.5}, "RPBE against r²SCAN+rVV10": {"on_each_member's_sign": {"agree": 7, "disagree": 1}, "on_each_pair's_order": {"agree": 23, "disagree": 5}, "mean_difference": 1.82, "mean_absolute_difference_as_percent_of_the_mean_size": 74.9, "mean_absolute_difference_in_changes_between_members_as_percent_of_their_mean_size": 57.2}, "ωB97M-V on a cluster against r²SCAN+rVV10": {"on_each_member's_sign": {"agree": 3, "disagree": 0}, "on_each_pair's_order": {"agree": 3, "disagree": 0}, "mean_difference": -0.03, "mean_absolute_difference_as_percent_of_the_mean_size": 3.4, "mean_absolute_difference_in_changes_between_members_as_percent_of_their_mean_size": 8.7}, "CCSD(T) on a cluster against r²SCAN+rVV10": {"on_each_member's_sign": {"agree": 2, "disagree": 0}, "on_each_pair's_order": {"agree": 1, "disagree": 0}, "mean_difference": -0.065, "mean_absolute_difference_as_percent_of_the_mean_size": 6.2, "mean_absolute_difference_in_changes_between_members_as_percent_of_their_mean_size": 2.7}}}, {"quantity": "the reaction energy, in eV", "methods_and_checks": [{"for": ["Si(100)-(2×1), with one NH₂ and one H on each dimer, and every NH₂ on the same side of the row", "Si(100)-(2×1), with one OH and one H on each dimer, and every OH on the same side of the row"], "about": "Plane-wave PAW DFT on slabs in VASP 6.6.1, with no zero-point terms. A learned potential proposed the structures, r²SCAN+rVV10 converged them, and any other method is a single point on those. This sort of step missed our check against measurements. Against 4 measured apparent activation energies, of silanes with silica's OH and of water with Al–CH₃, with zero-point terms added, r²SCAN+rVV10 was off by 0.27 eV on average (31% of their mean size), and too low in 2. On the same structures the error was 0.26 eV (30%) in HSE06-D3(BJ), 0.28 eV (33%) in rev-vdW-DF2, 0.48 eV (56%) in RPBE. Of 5 differences over 0.3 eV between those cases, r²SCAN+rVV10 had the right sign in 3, and was off by 0.45 eV (55%) on average. One reference was measured in supercritical CO₂, and one is our slope through two measured rates. No barrier of a metal precursor, or on a nitride, was checked. As a rough test of energies, one molecule's ligand exchanges in r²SCAN+rVV10 released this share of a whole cycle's measured heat, which includes the film's condensation: 72% for Al₂O₃. These checks, and any counts of repeated searches, are from calculations in our DFT code, another code. On our DFT code's structures for 81 cases, VASP's barriers and energies differed from that code's by a mean 0.016 eV in r²SCAN+rVV10 (1.4% of their mean size), by 0.009 eV or less in HSE06-D3(BJ) and RPBE (under 1%), and by 0.031 eV in rev-vdW-DF2 (3%). In the 38 quickest of 64 cases that were repeated whole, r²SCAN+rVV10's values differed by a median 0.013 eV (1%). But three of those searches ended with another path or site, and had values up to fourfold, or 1.5 eV, apart. RPBE has no dispersion term, so can put a state that dispersion binds, as it does a large adsorbed molecule, far too high. The methods' agreement is therefore also counted without it. A value “on a cluster” is a hybrid's on the slab, corrected to the named method on a cluster that is cut from it, and so isn't independent of that hybrid's."}, {"for": ["Si(111), with one H on each top Si atom"], "about": "Plane-wave PAW DFT on slabs in VASP 6.6.1, with no zero-point terms. A learned potential proposed the structures, r²SCAN+rVV10 converged them, and any other method is a single point on those. This sort of step hasn't been checked against measurements. Where 17 of our saddles' energies from the gas were set against experiments, mostly for small molecules on silicon and metals, r²SCAN+rVV10 was off by 0.38 eV on average (70% of their mean size), and too low in 16. On the same structures the error was 0.30 eV (55%) in rev-vdW-DF2, 0.28 eV (51%) in RPBE. These checks, and any counts of repeated searches, are from calculations in our DFT code, another code. On our DFT code's structures for 81 cases, VASP's barriers and energies differed from that code's by a mean 0.016 eV in r²SCAN+rVV10 (1.4% of their mean size), by 0.009 eV or less in HSE06-D3(BJ) and RPBE (under 1%), and by 0.031 eV in rev-vdW-DF2 (3%). In the 38 quickest of 64 cases that were repeated whole, r²SCAN+rVV10's values differed by a median 0.013 eV (1%). But three of those searches ended with another path or site, and had values up to fourfold, or 1.5 eV, apart. RPBE has no dispersion term, so can put a state that dispersion binds, as it does a large adsorbed molecule, far too high. The methods' agreement is therefore also counted without it. A value “on a cluster” is a hybrid's on the slab, corrected to the named method on a cluster that is cut from it, and so isn't independent of that hybrid's."}, {"for": ["amorphous InGaZnO₄ with 6.9 OH per nm²", "hydroxylated bixbyite In₂O₃(111), with 3.4 bridging OH per nm²", "hydroxylated monoclinic HfO₂(-111), with 2.3 terminal OH and 2.3 bridging OH per nm²", "hydroxylated monoclinic HfO₂(001), with 7.6 bridging OH per nm²", "hydroxylated monoclinic ZrO₂(-111), with 4.5 bridging OH per nm²"], "about": "Plane-wave PAW DFT on slabs in VASP 6.6.1, with no zero-point terms. A learned potential proposed the structures, r²SCAN+rVV10 converged them, and any other method is a single point on those. This sort of step missed our check against measurements. Against 4 measured apparent activation energies, of silanes with silica's OH and of water with Al–CH₃, with zero-point terms added, r²SCAN+rVV10 was off by 0.27 eV on average (31% of their mean size), and too low in 2. On the same structures the error was 0.26 eV (30%) in HSE06-D3(BJ), 0.28 eV (33%) in rev-vdW-DF2, 0.48 eV (56%) in RPBE. Of 5 differences over 0.3 eV between those cases, r²SCAN+rVV10 had the right sign in 3, and was off by 0.45 eV (55%) on average. One reference was measured in supercritical CO₂, and one is our slope through two measured rates. No barrier of a metal precursor, or on a nitride, was checked. As a rough test of energies, one molecule's ligand exchanges in r²SCAN+rVV10 released this share of a whole cycle's measured heat, which includes the film's condensation: 72% for Al₂O₃. These checks, and any counts of repeated searches, are from calculations in our DFT code, another code. On our DFT code's structures for 81 cases, VASP's barriers and energies differed from that code's by a mean 0.016 eV in r²SCAN+rVV10 (1.4% of their mean size), by 0.009 eV or less in HSE06-D3(BJ) and RPBE (under 1%), and by 0.031 eV in rev-vdW-DF2 (3%). In the 38 quickest of 64 cases that were repeated whole, r²SCAN+rVV10's values differed by a median 0.013 eV (1%). But three of those searches ended with another path or site, and had values up to fourfold, or 1.5 eV, apart. RPBE has no dispersion term, so can put a state that dispersion binds, as it does a large adsorbed molecule, far too high. The methods' agreement is therefore also counted without it."}], "members": [{"member": "Si(100)-(2×1), with one NH₂ and one H on each dimer, and every NH₂ on the same side of the row", "r²SCAN+rVV10": -2.28, "HSE06-D3(BJ)": -2.25, "rev-vdW-DF2": -2.13, "RPBE": -1.33}, {"member": "Si(100)-(2×1), with one OH and one H on each dimer, and every OH on the same side of the row", "r²SCAN+rVV10": -2.65, "HSE06-D3(BJ)": -2.59, "rev-vdW-DF2": -2.49, "RPBE": -1.7}, {"member": "Si(111), with one H on each top Si atom", "r²SCAN+rVV10": -0.71, "CCSD(T) on a cluster": -0.76, "HSE06-D3(BJ)": -0.88, "rev-vdW-DF2": -0.76, "RPBE": -0.28, "ωB97M-V on a cluster": -0.69}, {"member": "amorphous InGaZnO₄ with 6.9 OH per nm²", "note": "It lies at whichever site of one amorphous patch its own search chose, so a difference from another member can be that of their sites.", "r²SCAN+rVV10": -3.81, "HSE06-D3(BJ)": -3.64, "rev-vdW-DF2": -3.52, "RPBE": -2.51}, {"member": "hydroxylated bixbyite In₂O₃(111), with 3.4 bridging OH per nm²", "note": "Its own record lists a doubt.", "r²SCAN+rVV10": -3.63, "HSE06-D3(BJ)": -3.65, "rev-vdW-DF2": -3.23, "RPBE": -2.05}, {"member": "hydroxylated monoclinic HfO₂(-111), with 2.3 terminal OH and 2.3 bridging OH per nm²", "r²SCAN+rVV10": -4.32, "HSE06-D3(BJ)": -4.31, "rev-vdW-DF2": -3.94, "RPBE": -2.88}, {"member": "hydroxylated monoclinic HfO₂(001), with 7.6 bridging OH per nm²", "r²SCAN+rVV10": -4.38, "HSE06-D3(BJ)": -4.36, "rev-vdW-DF2": -4.0, "RPBE": -2.67}, {"member": "hydroxylated monoclinic ZrO₂(-111), with 4.5 bridging OH per nm²", "r²SCAN+rVV10": -4.13, "HSE06-D3(BJ)": -4.32, "rev-vdW-DF2": -3.77, "RPBE": -2.73}], "agreement": {"margin": 0.03, "all methods but RPBE and CCSD(T) on a cluster and ωB97M-V on a cluster": {"on_each_member's_sign": {"agree": 8, "disagree": 0}, "on_each_pair's_order": {"agree": 26, "disagree": 0, "too_close_to_tell": 2}}, "all methods": {"on_each_member's_sign": {"agree": 8, "disagree": 0}, "on_each_pair's_order": {"agree": 24, "disagree": 2, "too_close_to_tell": 2}}, "HSE06-D3(BJ) against r²SCAN+rVV10": {"on_each_member's_sign": {"agree": 8, "disagree": 0}, "on_each_pair's_order": {"agree": 26, "disagree": 0, "too_close_to_tell": 2}, "mean_difference": -0.0113, "mean_absolute_difference_as_percent_of_the_mean_size": 2.6, "mean_absolute_difference_in_changes_between_members_as_percent_of_their_mean_size": 9.5}, "rev-vdW-DF2 against r²SCAN+rVV10": {"on_each_member's_sign": {"agree": 8, "disagree": 0}, "on_each_pair's_order": {"agree": 28, "disagree": 0}, "mean_difference": 0.259, "mean_absolute_difference_as_percent_of_the_mean_size": 8.4, "mean_absolute_difference_in_changes_between_members_as_percent_of_their_mean_size": 12.4}, "RPBE against r²SCAN+rVV10": {"on_each_member's_sign": {"agree": 8, "disagree": 0}, "on_each_pair's_order": {"agree": 26, "disagree": 2}, "mean_difference": 1.22, "mean_absolute_difference_as_percent_of_the_mean_size": 37.7, "mean_absolute_difference_in_changes_between_members_as_percent_of_their_mean_size": 33.8}}}]}